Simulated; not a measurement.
{"formula": "MnAuF6", "space_group": "C2/c", "property": "electric field gradients and quadrupole couplings", "method": {"name": "r²SCAN+U (U = 1.7 eV on Mn)", "program": "dft", "known_error": "In our tests on 74 crystals, none a known magnet or with a U, 83 quadrupole couplings lay typically 10% from the measured ones, but small ones can be far off, and in four salts with nearly degenerate d orbitals Fe's Mössbauer splittings were mostly 1.6 to 3 times too large."}, "notes": ["The gradients are for atoms at rest. Vzz is the tensor's principal value of largest size. A coupling is the size of eQVzz/h, for the isotope's tabulated quadrupole moment Q (Stone, IAEA, INDC(NDS)-0833, 2021). A site's number counts its element's sites in the structure's order. The gradients are calculated with harder PAW data than usual, which can change the gradients at elements other than Au by about a tenth.", "Spin–orbit coupling is left out, which can move the gradients at and beside Au. In our tests it moved some heavy elements' by next to nothing, and Bi's in Bi₂Se₃ by over half.", "The gradients are those of the magnetic state, whose order, uneven filling of the orbitals or slight distortion can give a site a gradient or an asymmetry that the structure's symmetry forbids. Where it makes a site's atoms differ, the largest is given. An NQR line leaves out the hyperfine field of that order, which would split it.", "The remaining notes are on the crystal's structure and ground state.", "r²SCAN+U can choose the wrong magnetic order, or give one to a crystal that really has none."], "caution": "The crystal's structure or ground state is in some doubt; see the notes after the results.", "values": {"sites": {"Mn": {"Vzz_1e21_V_per_m2": 2.04, "asymmetry": 0.15, "isotope": "55Mn", "quadrupole_coupling_size_MHz": 16.3, "highest_NQR_line_MHz": 4.87}, "F1": {"Vzz_1e21_V_per_m2": 16.0, "asymmetry": 0.1}, "F2": {"Vzz_1e21_V_per_m2": 15.5, "asymmetry": 0.53}, "F3": {"Vzz_1e21_V_per_m2": 19.9, "asymmetry": 0.18}}}, "structure": {"cell": {"a": 4.946, "b": 8.89, "c": 9.842, "beta": 94.26}, "sites": [["Mn", "4e", 0, 0.3713, 0.25], ["Au", "4a", 0, 0, 0], ["F", "8f", 0.168, 0.2365, 0.3559], ["F", "8f", 0.1686, 0.4757, 0.8585], ["F", "8f", 0.2137, 0.1249, 0.861]], "relaxed_in": "r²SCAN+U (U = 1.7 eV on Mn)", "starting_structure": "a calculated one from the Alexandria database"}, "ground_state": {"method": "r²SCAN+U", "program": "dft", "energy_above_hull_meV_per_atom": 40, "magnetic_order": "antiferromagnetic"}, "notes_on_the_results": {"notes": ["By Löwdin's projections, Au's d orbitals hold 9.14 electrons, and dxy + dx²−y² − (dxz + dyz)/2 − dz² is −0.64, with z along the axis of Vzz. These counts move charge from anions to cations, so they compare only between sites with like neighbours, and to about 0.03 electron. A positive imbalance makes Vzz more positive, but uneven p orbitals, which aren't counted, often outweigh it.", "The remaining notes are on the crystal's structure and ground state.", "The crystal's relaxation began in space group P-31c with 16 atoms in the primitive cell, and didn't keep that symmetry.", "Against the structure on which the magnetic orders were first compared, the lowest one's relaxation strains the crystal by up to 5.2% and shifts atoms by up to 0.46 Å.", "The crystal has moments on Au, which has no U, and in our tests on such compounds the gap in r²SCAN+U was typically a third of HSE06's."]}, "run_times": {"this_property": ["r²SCAN+U single point with electric field gradients (32 atoms, 300 k-points, spin-polarised, 800 eV cutoff): 2.6 min on 32 vCPUs (AMD EPYC).", "r²SCAN+U single point (32 atoms, 300 k-points, spin-polarised): 2.0 min on 16 vCPUs (AMD EPYC).", "Together these used 1.9 vCPU-hours."]}}